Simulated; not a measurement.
{"material": "La(001) on CaF₂(111) (fluorite structure)", "family": "metal films on oxides and halides", "design": {"metal": "La(001)", "substrate": "CaF2(111)"}, "interface": "La(001) on CaF₂(111) (fluorite structure)", "metal_structure": "fcc", "model": "A clean film on a clean face, at 0 K. It is strained to a common cell with at least six of its atoms to a layer, and never to a smaller one or a multiple of that, even where the two lattices match, so it usually meets the face at many different sites. The work of adhesion is the work to part them, or twice the metal's surface energy if that is less. The contact angle follows from it by the Young–Dupré equation.", "method": "r²SCAN+rVV10 with PAW at 450 eV, in the DFT code. The learned potential PET-MAD searched for the face's reconstruction and the film's placing, and DFT relaxed the lowest that it found, with the ceramic's lower half held and the film's outer layers rigid. There is no dipole correction. Each material's crystal and surface energy, and an insulator's band edges, were calculated once beforehand, and aren't among this design's timed runs.", "check_against_measurements": {"summary": "The work of adhesion was compared with published wetting, mostly read at second hand (Harding 1970, Ogino 1973, Li 1992, Gladkikh 2015, and others). Nearly all is of liquid drops, whose works were divided by 0.78, the median ratio of the liquids' measured tensions to the calculated surface energies. On 46 pairs, changes were 0.73 J/m² off, against 0.84 for predicting none, but changes of substrate alone were no better than predicting none, and Fe, Co and Ni on silica came out about 1 J/m² too low. So the least change is supported only for a change of metal. A single contact angle, fitted to all pairs, does better, at 0.60. Pairs that reacted in the laboratory were left out, though some are allowed here, such as Ti on MgO. The angle was not scored, and the height and the barrier are unchecked. Three pairs that were found later, on Y₂O₃ and BaTiO₃, were missed by 0.4 to 0.6 J/m², and leave those figures nearly as they are. Only 16 of the listed crystals were compared, so the rest are unchecked, as are films of Sb, Bi and compounds.", "properties": {"work of adhesion": {"bar": "missed, with an error in a change of 0.73 J/m² where at most 0.45 was allowed, and 73% of signs right where 80% were needed", "least_change_taken_as_resolved": "0.8 J/m²"}}, "failed": {"a work of adhesion's change between two substrates": "an error in a change of 0.68 J/m², against a bar of 0.45 and 0.60 for predicting no change"}}, "warnings": ["To fit the cell, the film is strained by over 7% in one direction, far more than a thick film would hold. The work to part is that strained film's, while the metal's surface energy, which sets the contact angle and caps the work of adhesion, is the unstrained one."], "caution": "Some of these results are doubtful; see the notes after them.", "work_of_adhesion_J_per_m2": 0.53, "work_to_part_J_per_m2": 0.53, "work_to_part_before_sides_relax_J_per_m2": 0.82, "work_to_part_by_PET_MAD_J_per_m2": 0.67, "given_back_as_sides_relax_J_per_m2": {"film": 0.26, "ceramic": 0.03}, "contact_angle_degrees": 112, "metal_surface_energy_J_per_m2": 0.84, "ceramic_surface_energy_mean_of_both_faces_J_per_m2": 0.6, "first_layer_above_highest_ceramic_atom_angstrom": 2.5, "first_layer_to_nearest_ceramic_atom": {"La–F": {"least_angstrom": 2.52, "mean_angstrom": 2.54, "film_atoms": 8, "film_atoms_near_the_least": 8, "near_means_within_angstrom": 0.35}, "La–Ca": {"least_angstrom": 3.84, "mean_angstrom": 3.94, "film_atoms": 8, "film_atoms_near_the_least": 8, "near_means_within_angstrom": 0.35}}, "in_the_top_angstrom_of_a_cell_of_the_bare_face": "1 F and 1 Ca", "area_angstrom2": 114.3, "film_principal_strains": [0.0983, -0.0488], "angle_as_laid_between_film_shortest_in_plane_bond_and_face_shortest_repeat_degrees": 19.1, "k_mesh": [3, 3, 1], "electron_barrier_with_HSE06_edges_eV": 1.99, "ceramic_HSE06_gap_on_its_mesh_eV": 9.53, "barrier_range_over_the_middle_atoms_eV": 0.2, "barrier_definition": "The bulk's HSE06 conduction edge, lined up on the electrostatic potential at the slab's middle atoms, less the slab's r²SCAN+rVV10 Fermi level. The range is the span of those atoms' line-ups. That span is between single sites of a thin, relaxed slab, and isn't the mean's error. In 173 test designs the innermost atoms alone moved the mean by at most about 0.25 eV.", "bulk_HSE06_and_r2SCAN_edges_seconds_on_16_CPUs": 4, "registry": "Every atom of the first layer ends atop one F of the ceramic, within 0.28 Å sideways.", "structure_relaxed_by_PET_MAD": {"cell_angstrom": [[11.489, 0.0, 0.0], [5.745, 9.95, 0.0], [0.0, 0.0, 29.596]], "elements": ["F", "F", "F", "F", "F", "F", "F", "F", "F", "Ca", "Ca", "Ca", "Ca", "Ca", "Ca", "Ca", "Ca", "Ca", "F", "F", "F", "F", "F", "F", "F", "F", "F", "F", "F", "F", "F", "F", "F", "F", "F", "F", "Ca", "Ca", "Ca", "Ca", "Ca", "Ca", "Ca", "Ca", "Ca", "F", "F", "F", "F", "F", "F", "F", "F", "F", "F", "F", "F", "F", "F", "F", "F", "F", "F", "Ca", "Ca", "Ca", "Ca", "Ca", "Ca", "Ca", "Ca", "Ca", "F", "F", "F", "F", "F", "F", "F", "F", "F", "La", "La", "La", "La", "La", "La", "La", "La", "La", "La", "La", "La", "La", "La", "La", "La", "La", "La", "La", "La", "La", "La", "La", "La", "La", "La", "La", "La", "La", "La", "La", "La"], "positions_angstrom": [[3.834, 2.212, 5.5], [5.749, 5.528, 5.5], [7.664, 8.845, 5.5], [7.664, 2.212, 5.5], [9.579, 5.528, 5.5], [11.494, 8.845, 5.5], [11.494, 2.212, 5.5], [13.409, 5.528, 5.5], [15.324, 8.845, 5.5], [1.916, 1.104, 6.313], [3.831, 4.42, 6.313], [5.746, 7.737, 6.313], [5.746, 1.104, 6.313], [7.661, 4.42, 6.313], [9.576, 7.737, 6.313], [9.576, 1.104, 6.313], [11.491, 4.42, 6.313], [13.406, 7.737, 6.313], [5.747, 9.95, 7.116], [1.917, 3.316, 7.116], [3.832, 6.633, 7.116], [9.577, 9.95, 7.116], [5.747, 3.316, 7.116], [7.662, 6.633, 7.116], [13.407, 9.95, 7.116], [9.577, 3.316, 7.116], [11.492, 6.633, 7.116], [1.916, 1.105, 8.659], [3.83, 4.422, 8.659], [5.745, 7.739, 8.659], [5.745, 1.105, 8.659], [7.66, 4.422, 8.659], [9.575, 7.739, 8.659], [9.575, 1.105, 8.659], [11.49, 4.422, 8.659], [13.405, 7.739, 8.659], [0.0, 0.0, 9.454], [1.915, 3.317, 9.454], [3.83, 6.633, 9.454], [3.83, 0.0, 9.454], [5.745, 3.317, 9.454], [7.66, 6.633, 9.454], [7.66, 0.0, 9.454], [9.574, 3.317, 9.454], [11.489, 6.633, 9.454], [3.831, 2.211, 10.351], [5.763, 5.518, 10.352], [7.657, 8.846, 10.358], [7.658, 2.243, 10.352], [9.552, 5.518, 10.35], [11.495, 8.847, 10.319], [11.486, 2.212, 10.353], [13.405, 5.527, 10.317], [15.313, 8.844, 10.323], [17.21, 9.954, 11.936], [13.406, 3.319, 11.926], [15.337, 6.616, 11.878], [9.586, 9.952, 11.933], [5.713, 3.316, 11.963], [7.652, 6.653, 11.965], [13.405, 10.002, 11.878], [9.594, 3.314, 11.963], [11.47, 6.618, 11.87], [3.816, 2.203, 12.66], [5.73, 5.534, 12.654], [7.654, 8.839, 12.661], [7.656, 2.236, 12.65], [9.577, 5.535, 12.648], [11.536, 8.836, 12.583], [11.494, 2.209, 12.661], [13.403, 5.574, 12.583], [15.267, 8.84, 12.589], [1.904, 1.092, 13.549], [3.755, 4.455, 13.622], [5.632, 7.759, 13.576], [5.802, 1.069, 13.615], [7.652, 4.433, 13.539], [9.672, 7.754, 13.556], [9.51, 1.078, 13.646], [11.564, 4.462, 13.597], [13.401, 7.745, 13.405], [21.192, 1.279, 16.171], [15.484, 4.313, 16.129], [11.344, 4.417, 16.101], [19.138, 4.713, 16.073], [17.202, 7.7, 16.099], [21.152, 7.695, 16.073], [13.378, 0.85, 16.088], [17.075, 1.157, 16.13], [10.514, 0.273, 18.879], [16.142, 0.339, 18.86], [13.315, 2.732, 18.586], [19.028, 2.758, 18.599], [16.213, 5.184, 18.899], [21.911, 5.107, 18.868], [18.997, 7.714, 18.826], [24.843, 7.728, 17.985], [21.908, 2.742, 21.481], [16.163, 2.742, 21.481], [13.291, 5.23, 21.481], [19.035, 5.23, 21.481], [16.163, 7.718, 21.481], [21.908, 7.718, 21.481], [13.291, 0.255, 21.481], [19.035, 0.255, 21.481], [10.418, 0.255, 24.096], [16.163, 0.255, 24.096], [13.291, 2.742, 24.096], [19.035, 2.742, 24.096], [16.163, 5.23, 24.096], [21.908, 5.23, 24.096], [19.035, 7.718, 24.096], [24.78, 7.718, 24.096]]}, "structure_relaxed_by_DFT": {"cell_angstrom": [[11.489, 0.0, 0.0], [5.745, 9.95, 0.0], [0.0, 0.0, 29.596]], "elements": ["F", "F", "F", "F", "F", "F", "F", "F", "F", "Ca", "Ca", "Ca", "Ca", "Ca", "Ca", "Ca", "Ca", "Ca", "F", "F", "F", "F", "F", "F", "F", "F", "F", "F", "F", "F", "F", "F", "F", "F", "F", "F", "Ca", "Ca", "Ca", "Ca", "Ca", "Ca", "Ca", "Ca", "Ca", "F", "F", "F", "F", "F", "F", "F", "F", "F", "F", "F", "F", "F", "F", "F", "F", "F", "F", "Ca", "Ca", "Ca", "Ca", "Ca", "Ca", "Ca", "Ca", "Ca", "F", "F", "F", "F", "F", "F", "F", "F", "F", "La", "La", "La", "La", "La", "La", "La", "La", "La", "La", "La", "La", "La", "La", "La", "La", "La", "La", "La", "La", "La", "La", "La", "La", "La", "La", "La", "La", "La", "La", "La", "La"], "positions_angstrom": [[3.834, 2.212, 5.5], [5.749, 5.528, 5.5], [7.664, 8.845, 5.5], [7.664, 2.212, 5.5], [9.579, 5.528, 5.5], [11.494, 8.845, 5.5], [11.494, 2.212, 5.5], [13.409, 5.528, 5.5], [15.324, 8.845, 5.5], [1.916, 1.104, 6.313], [3.831, 4.42, 6.313], [5.746, 7.737, 6.313], [5.746, 1.104, 6.313], [7.661, 4.42, 6.313], [9.576, 7.737, 6.313], [9.576, 1.104, 6.313], [11.491, 4.42, 6.313], [13.406, 7.737, 6.313], [5.747, 9.95, 7.116], [1.917, 3.316, 7.116], [3.832, 6.633, 7.116], [9.577, 9.95, 7.116], [5.747, 3.316, 7.116], [7.662, 6.633, 7.116], [13.407, 9.95, 7.116], [9.577, 3.316, 7.116], [11.492, 6.633, 7.116], [1.916, 1.105, 8.659], [3.83, 4.422, 8.659], [5.745, 7.739, 8.659], [5.745, 1.105, 8.659], [7.66, 4.422, 8.659], [9.575, 7.739, 8.659], [9.575, 1.105, 8.659], [11.49, 4.422, 8.659], [13.405, 7.739, 8.659], [0.0, 0.0, 9.454], [1.915, 3.317, 9.454], [3.83, 6.633, 9.454], [3.83, 0.0, 9.454], [5.745, 3.317, 9.454], [7.66, 6.633, 9.454], [7.66, 0.0, 9.454], [9.574, 3.317, 9.454], [11.489, 6.633, 9.454], [3.829, 2.207, 10.245], [5.766, 5.517, 10.236], [7.659, 8.847, 10.256], [7.66, 2.244, 10.245], [9.553, 5.518, 10.238], [11.497, 8.843, 10.238], [11.49, 2.209, 10.245], [13.404, 5.526, 10.239], [15.312, 8.843, 10.236], [17.219, 9.952, 11.812], [13.405, 3.309, 11.809], [15.354, 6.591, 11.766], [9.585, 9.947, 11.813], [5.716, 3.307, 11.827], [7.654, 6.655, 11.83], [13.405, 10.035, 11.768], [9.598, 3.311, 11.827], [11.452, 6.592, 11.768], [3.82, 2.193, 12.599], [5.731, 5.532, 12.592], [7.657, 8.816, 12.628], [7.657, 2.249, 12.597], [9.582, 5.535, 12.598], [11.532, 8.834, 12.559], [11.497, 2.206, 12.598], [13.404, 5.564, 12.574], [15.273, 8.845, 12.551], [1.907, 1.085, 13.388], [3.779, 4.419, 13.437], [5.626, 7.744, 13.414], [5.796, 1.084, 13.447], [7.652, 4.451, 13.358], [9.673, 7.742, 13.412], [9.529, 1.096, 13.455], [11.541, 4.43, 13.436], [13.41, 7.749, 13.111], [21.214, 1.246, 15.963], [15.537, 4.324, 15.946], [11.266, 4.396, 15.956], [19.131, 4.718, 15.894], [17.002, 7.674, 15.982], [21.232, 7.692, 15.995], [13.386, 0.851, 15.916], [17.081, 1.146, 15.958], [10.502, 0.246, 18.845], [16.215, 0.275, 18.853], [13.323, 2.689, 18.617], [19.071, 2.847, 18.732], [16.196, 5.204, 18.863], [21.977, 5.197, 18.864], [19.098, 7.698, 18.899], [24.846, 7.703, 17.75], [21.948, 2.728, 21.194], [16.203, 2.728, 21.194], [13.331, 5.215, 21.194], [19.076, 5.215, 21.194], [16.203, 7.703, 21.194], [21.948, 7.703, 21.194], [13.331, 0.24, 21.194], [19.076, 0.24, 21.194], [10.458, 0.24, 23.81], [16.203, 0.24, 23.81], [13.331, 2.728, 23.81], [19.076, 2.728, 23.81], [16.203, 5.215, 23.81], [21.948, 5.215, 23.81], [19.076, 7.703, 23.81], [24.82, 7.703, 23.81]]}, "notes_on_the_results": {"warnings": ["The first layer's atoms have moved sideways against one another by 1.3 Å in rms, so that layer has turned or rearranged under the rest of the film, and the results are for that structure. In PET-MAD this placing takes 0.67 J/m² to part, against a median of 0.61 for all 16."]}, "run_times": ["search of a film's placings with PET-MAD (113 atoms): 112 s on 16 vCPUs (AMD EPYC).", "r²SCAN+rVV10 relaxation of a slab, 6 runs (32 to 113 atoms): 38 to 1,060 s each on 16 vCPUs (AMD EPYC, Intel Xeon).", "r²SCAN+rVV10 levels of a slab (113 atoms): 155 s on 16 vCPUs (Intel Xeon)."]}